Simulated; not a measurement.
{"formula": "Zr6CoZn2", "space_group": "P-62m", "property": "plasma frequency and Fermi velocity", "method": {"name": "r²SCAN", "program": "The DFT code and BoltzTraP2 26.3.1", "known_error": "In our tests on 28 metals, its plasma frequencies missed the measured ones by 13% in the median and were mostly too high, most of all in the magnets Fe and FeSn, at 1.7 and 2.6 times the measured."}, "notes": ["BoltzTraP2 interpolated the bands from 132 irreducible k-points. The sums over the Fermi surface are at 300 K, without spin–orbit coupling. The plasma frequency is Drude's, unscreened. All electrons are taken to have one mean free path λ, which isn't calculated. Correlations that make electrons heavier are left out.", "The remaining notes are on the crystal's structure and ground state.", "r²SCAN puts the magnetic metals Cr, Fe and Co too low in energy beside many of their compounds, so one that has been made can seem unstable, most of all where that element is among its competing phases."], "values": {"plasma_frequency_eV": 2.75, "rms_fermi_velocity_1e5_m_per_s": 2.22, "resistivity_times_mean_free_path_1e-16_ohm_m2": 17.6, "lowest_plasma_frequency_eV": 1.85, "highest_plasma_frequency_eV": 3.98, "resistivity_times_mean_free_path_along_best_axis_1e-16_ohm_m2": 10.2, "resistivity_times_mean_free_path_along_worst_axis_1e-16_ohm_m2": 27.5}, "structure": {"cell": {"a": 7.908, "c": 3.266}, "sites": [["Zr", "3f", 0.4015, 0, 0], ["Zr", "3g", 0.7516, 0, 0.5], ["Co", "1a", 0, 0, 0], ["Zn", "2d", "1/3", "2/3", 0.5]], "relaxed_in": "r²SCAN", "starting_structure": "a calculated one from the Alexandria database"}, "ground_state": {"method": "r²SCAN", "program": "dft", "energy_above_hull_meV_per_atom": 22, "magnetic_order": "none"}, "notes_on_the_results": {"notes": ["The plasma frequency is 1.85 eV in the ab plane and 3.98 along c, with a root mean square of 2.75. On their own k-mesh, these sums have 1.16 states per eV and atom at the Fermi level.", "The resistivity times λ is 27.5 × 10⁻¹⁶ Ω m² in the ab plane and 10.2 along c, with a harmonic mean of 17.6."]}, "run_times": {"this_property": ["r²SCAN single point with band energies (9 atoms, 300 k-points, bands at 56 k-points): 22 s on 4 vCPUs (AMD EPYC).", "r²SCAN single point with band energies, 2 runs (9 atoms, 300 k-points): 16 s (bands at 132 k-points) and 20 s (bands at 320 k-points) on 16 vCPUs (AMD EPYC).", "BoltzTraP2, band interpolation and Boltzmann transport, 2 runs (9 atoms, 9 bands): 5 s (56 irreducible k-points) and 5 s (132 irreducible k-points) on 4 vCPUs (AMD EPYC).", "Together these used 12 vCPU-minutes."]}}